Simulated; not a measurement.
{"formula": "C32H37BrO5", "space_group": "P1", "property": "electric field gradients and quadrupole couplings", "method": {"name": "r²SCAN+rVV10", "program": "dft", "known_error": "In our tests on 74 crystals, 83 quadrupole couplings of various elements lay typically 10% from the measured ones, and within 25% four times in five, though small ones can be far off."}, "notes": ["The gradients are for atoms at rest. Vzz is the tensor's principal value of largest size. A coupling is the size of eQVzz/h, for the isotope's tabulated quadrupole moment Q (Stone, IAEA, INDC(NDS)-0833, 2021). A site's number counts its element's sites in the structure's order.", "Our tests had no ²H. Where water or a CH₃, NH₃ or NH₄ group turns, a measured coupling is an average, and can be far smaller.", "The remaining notes are on the crystal's structure and ground state.", "In a crystal of molecules, the gap in r²SCAN+rVV10 was typically 35 to 45% narrower than by G₀W₀ in our tests."], "caution": "Some of these results are doubtful; see the notes after them.", "structure": {"cell": {"a": 5.858, "b": 9.603, "c": 12.104, "alpha": 90.29, "beta": 92.13, "gamma": 99.67}, "sites": [["C", "1a", 0, 0, 0], ["C", "1a", -0.0035, 0.4395, 0.2898], ["C", "1a", 0.0624, 0.3604, 0.3773], ["C", "1a", 0.0905, 0.3736, 0.8176], ["C", "1a", 0.1274, 0.4523, 0.1961], ["C", "1a", 0.2365, 0.9736, 0.0363], ["C", "1a", 0.2577, 0.296, 0.3748], ["C", "1a", 0.3229, 0.3875, 0.1909], ["C", "1a", 0.3276, 0.4614, 0.8041], ["C", "1a", 0.3532, 0.9086, 0.9456], ["C", "1a", 0.3693, 0.7715, 0.9424], ["C", "1a", 0.3879, 0.3105, 0.281], ["C", "1a", 0.439, 0.4169, 0.7004], ["C", "1a", 0.4456, 1.002, 0.8548], ["C", "1a", 0.4657, 0.3955, 0.0916], ["C", "1a", 0.4798, 0.7021, 0.8526], ["C", "1a", 0.4957, 0.4616, 0.9037], ["C", "1a", 0.5672, 0.67, 0.4523], ["C", "1a", 0.5721, 0.9449, 0.7695], ["C", "1a", 0.5939, 0.8065, 0.7704], ["C", "1a", 0.6223, 0.8122, 0.5096], ["C", "1a", 0.6473, 0.6063, 0.8999], ["C", "1a", 0.6706, 0.8514, 0.2969], ["C", "1a", 0.6922, 0.044, 0.6867], ["C", "1a", 0.7238, 0.7651, 0.1977], ["C", "1a", 0.7381, 0.7859, 0.4041], ["C", "1a", 0.7821, 0.0063, 0.2887], ["C", "1a", 0.8033, 0.8265, 0.603], ["C", "1a", 0.8868, 0.9794, 0.6382], ["C", "1a", 0.9257, 0.1219, 0.0124], ["C", "1a", 0.9917, 0.7822, 0.4343], ["C", "1a", 0.9982, 0.7558, 0.5593], ["H", "1a", -0.0189, 0.3863, 0.7446], ["H", "1a", 0.028, 0.982, 0.7005], ["H", "1a", 0.0364, 0.2129, 0.05], ["H", "1a", 0.0605, 0.7017, 0.3879], ["H", "1a", 0.0094, 0.4067, 0.8906], ["H", "1a", 0.0962, 0.8845, 0.4157], ["H", "1a", 0.073, 0.5095, 0.1258], ["H", "1a", 0.1062, 0.2625, 0.826], ["H", "1a", 0.1644, 0.7967, 0.601], ["H", "1a", 0.2227, 0.9011, 0.1065], ["H", "1a", 0.2957, 0.7005, 1.0064], ["H", "1a", 0.3064, 0.2356, 0.4445], ["H", "1a", 0.3431, 0.0733, 0.0639], ["H", "1a", 0.3339, 0.4379, 0.628], ["H", "1a", 0.3996, 0.6449, 0.4095], ["H", "1a", 0.4475, 0.3043, 0.704], ["H", "1a", 0.4818, 0.8468, 0.2969], ["H", "1a", 0.4903, 0.8789, 0.5097], ["H", "1a", 0.5401, 0.2607, 0.2758], ["H", "1a", 0.5689, 0.0679, 0.6218], ["H", "1a", 0.591, 0.3738, 0.901], ["H", "1a", 0.6128, 0.4772, 0.6924], ["H", "1a", 0.6263, 0.5806, 0.4914], ["H", "1a", 0.6313, 0.6564, 0.2013], ["H", "1a", 0.6733, 0.8118, 0.1205], ["H", "1a", 0.7213, 0.6417, 0.9813], ["H", "1a", 0.7132, 0.0553, 0.2164], ["H", "1a", 0.7514, 0.0654, 0.3627], ["H", "1a", 0.7596, 0.1448, 0.7279], ["H", "1a", 0.7891, 0.6039, 0.8445], ["H", "1a", 0.7533, 0.1374, 0.9863], ["H", "1a", 0.843, 0.4879, 0.2937], ["H", "1a", 0.9096, 0.7617, 0.196], ["H", "1a", 0.8861, 0.9104, 0.9613], ["H", "1a", 0.9576, 0.0386, 0.5668], ["H", "1a", 0.9694, 0.018, 0.2797], ["H", "1a", 0.9614, 0.6431, 0.5767], ["O", "1a", 0.2959, 0.6077, 0.7942], ["O", "1a", 0.3662, 0.4506, 0.0044], ["O", "1a", 0.4199, 0.1271, 0.8539], ["O", "1a", 0.6516, 0.3559, 0.0899], ["O", "1a", 0.7136, 0.7452, 0.6984], ["Br", "1a", 0.8758, 0.336, 0.5031]], "relaxed_in": "r²SCAN+rVV10", "starting_structure": "a measured one from the Crystallography Open Database"}, "values": {"sites": {"C1": {"Vzz_1e21_V_per_m2": 2.56, "asymmetry": 0.84}, "C2": {"Vzz_1e21_V_per_m2": 2.61, "asymmetry": 0.24}, "C3": {"Vzz_1e21_V_per_m2": -3.66, "asymmetry": 0.52}, "C4": {"Vzz_1e21_V_per_m2": 0.89, "asymmetry": 0.42}, "C5": {"Vzz_1e21_V_per_m2": 3.34, "asymmetry": 0.05}, "C6": {"Vzz_1e21_V_per_m2": -0.76, "asymmetry": 0.73}, "C7": {"Vzz_1e21_V_per_m2": 2.47, "asymmetry": 0.26}, "C8": {"Vzz_1e21_V_per_m2": 2.07, "asymmetry": 0.68}, "C9": {"Vzz_1e21_V_per_m2": 3.86, "asymmetry": 0.15}, "C10": {"Vzz_1e21_V_per_m2": 2.67, "asymmetry": 0.58}, "C11": {"Vzz_1e21_V_per_m2": 2.91, "asymmetry": 0.57}, "C12": {"Vzz_1e21_V_per_m2": 3.33, "asymmetry": 0.07}, "C13": {"Vzz_1e21_V_per_m2": 0.77, "asymmetry": 0.4}, "C14": {"Vzz_1e21_V_per_m2": 4.28, "asymmetry": 0.21}, "C15": {"Vzz_1e21_V_per_m2": -3.33, "asymmetry": 0.9}, "C16": {"Vzz_1e21_V_per_m2": 3.2, "asymmetry": 0.18}, "C17": {"Vzz_1e21_V_per_m2": 4.83, "asymmetry": 0.33}, "C18": {"Vzz_1e21_V_per_m2": 1.86, "asymmetry": 0.17}, "C19": {"Vzz_1e21_V_per_m2": 0.96, "asymmetry": 0.55}, "C20": {"Vzz_1e21_V_per_m2": -3.55, "asymmetry": 0.21}, "C21": {"Vzz_1e21_V_per_m2": 1.85, "asymmetry": 0.83}, "C22": {"Vzz_1e21_V_per_m2": -1.23, "asymmetry": 1.0}, "C23": {"Vzz_1e21_V_per_m2": -0.35, "asymmetry": 0.35}, "C24": {"Vzz_1e21_V_per_m2": -0.7, "asymmetry": 0.62}, "C25": {"Vzz_1e21_V_per_m2": -0.39, "asymmetry": 0.96}, "C26": {"Vzz_1e21_V_per_m2": 1.72, "asymmetry": 0.46}, "C27": {"Vzz_1e21_V_per_m2": 0.44, "asymmetry": 0.57}, "C28": {"Vzz_1e21_V_per_m2": 4.54, "asymmetry": 0.14}, "C29": {"Vzz_1e21_V_per_m2": -0.56, "asymmetry": 0.49}, "C30": {"Vzz_1e21_V_per_m2": 2.89, "asymmetry": 0.39}, "C31": {"Vzz_1e21_V_per_m2": 0.59, "asymmetry": 0.72}, "C32": {"Vzz_1e21_V_per_m2": -0.86, "asymmetry": 0.89}, "H1": {"Vzz_1e21_V_per_m2": 2.83, "asymmetry": 0.03, "isotope": "2H", "quadrupole_coupling_size_MHz": 0.196, "highest_NQR_line_MHz": 0.148}, "H2": {"Vzz_1e21_V_per_m2": 2.69, "asymmetry": 0.02, "isotope": "2H", "quadrupole_coupling_size_MHz": 0.186, "highest_NQR_line_MHz": 0.14}, "H3": {"Vzz_1e21_V_per_m2": 2.95, "asymmetry": 0.04, "isotope": "2H", "quadrupole_coupling_size_MHz": 0.204, "highest_NQR_line_MHz": 0.155}, "H4": {"Vzz_1e21_V_per_m2": 2.79, "asymmetry": 0.01, "isotope": "2H", "quadrupole_coupling_size_MHz": 0.193, "highest_NQR_line_MHz": 0.145}, "H5": {"Vzz_1e21_V_per_m2": 2.82, "asymmetry": 0.03, "isotope": "2H", "quadrupole_coupling_size_MHz": 0.195, "highest_NQR_line_MHz": 0.148}, "H6": {"Vzz_1e21_V_per_m2": 2.74, "asymmetry": 0.02, "isotope": "2H", "quadrupole_coupling_size_MHz": 0.189, "highest_NQR_line_MHz": 0.143}, "H7": {"Vzz_1e21_V_per_m2": 2.89, "asymmetry": 0.05, "isotope": "2H", "quadrupole_coupling_size_MHz": 0.2, "highest_NQR_line_MHz": 0.153}, "H8": {"Vzz_1e21_V_per_m2": 2.73, "asymmetry": 0.02, "isotope": "2H", "quadrupole_coupling_size_MHz": 0.189, "highest_NQR_line_MHz": 0.143}, "H9": {"Vzz_1e21_V_per_m2": 2.78, "asymmetry": 0.02, "isotope": "2H", "quadrupole_coupling_size_MHz": 0.192, "highest_NQR_line_MHz": 0.145}, "H10": {"Vzz_1e21_V_per_m2": 2.73, "asymmetry": 0.02, "isotope": "2H", "quadrupole_coupling_size_MHz": 0.189, "highest_NQR_line_MHz": 0.142}, "H11": {"Vzz_1e21_V_per_m2": 2.84, "asymmetry": 0.06, "isotope": "2H", "quadrupole_coupling_size_MHz": 0.196, "highest_NQR_line_MHz": 0.15}, "H12": {"Vzz_1e21_V_per_m2": 2.89, "asymmetry": 0.07, "isotope": "2H", "quadrupole_coupling_size_MHz": 0.2, "highest_NQR_line_MHz": 0.153}, "H13": {"Vzz_1e21_V_per_m2": 2.73, "asymmetry": 0.03, "isotope": "2H", "quadrupole_coupling_size_MHz": 0.188, "highest_NQR_line_MHz": 0.143}, "H14": {"Vzz_1e21_V_per_m2": 2.81, "asymmetry": 0.03, "isotope": "2H", "quadrupole_coupling_size_MHz": 0.194, "highest_NQR_line_MHz": 0.147}, "H15": {"Vzz_1e21_V_per_m2": 2.94, "asymmetry": 0.07, "isotope": "2H", "quadrupole_coupling_size_MHz": 0.203, "highest_NQR_line_MHz": 0.156}, "H16": {"Vzz_1e21_V_per_m2": 2.74, "asymmetry": 0.02, "isotope": "2H", "quadrupole_coupling_size_MHz": 0.189, "highest_NQR_line_MHz": 0.143}, "H17": {"Vzz_1e21_V_per_m2": 2.66, "asymmetry": 0.02, "isotope": "2H", "quadrupole_coupling_size_MHz": 0.184, "highest_NQR_line_MHz": 0.138}, "H18": {"Vzz_1e21_V_per_m2": 2.93, "asymmetry": 0.08, "isotope": "2H", "quadrupole_coupling_size_MHz": 0.202, "highest_NQR_line_MHz": 0.156}, "H19": {"Vzz_1e21_V_per_m2": 2.84, "asymmetry": 0.04, "isotope": "2H", "quadrupole_coupling_size_MHz": 0.196, "highest_NQR_line_MHz": 0.149}, "H20": {"Vzz_1e21_V_per_m2": 2.73, "asymmetry": 0.01, "isotope": "2H", "quadrupole_coupling_size_MHz": 0.188, "highest_NQR_line_MHz": 0.142}, "H21": {"Vzz_1e21_V_per_m2": 2.66, "asymmetry": 0.09, "isotope": "2H", "quadrupole_coupling_size_MHz": 0.184, "highest_NQR_line_MHz": 0.142}, "H22": {"Vzz_1e21_V_per_m2": 2.8, "asymmetry": 0.05, "isotope": "2H", "quadrupole_coupling_size_MHz": 0.193, "highest_NQR_line_MHz": 0.147}, "H23": {"Vzz_1e21_V_per_m2": 2.91, "asymmetry": 0.07, "isotope": "2H", "quadrupole_coupling_size_MHz": 0.201, "highest_NQR_line_MHz": 0.155}, "H24": {"Vzz_1e21_V_per_m2": 2.8, "asymmetry": 0.02, "isotope": "2H", "quadrupole_coupling_size_MHz": 0.194, "highest_NQR_line_MHz": 0.146}, "H25": {"Vzz_1e21_V_per_m2": 2.78, "asymmetry": 0.03, "isotope": "2H", "quadrupole_coupling_size_MHz": 0.192, "highest_NQR_line_MHz": 0.146}, "H26": {"Vzz_1e21_V_per_m2": 2.79, "asymmetry": 0.02, "isotope": "2H", "quadrupole_coupling_size_MHz": 0.193, "highest_NQR_line_MHz": 0.146}, "H27": {"Vzz_1e21_V_per_m2": 2.79, "asymmetry": 0.03, "isotope": "2H", "quadrupole_coupling_size_MHz": 0.193, "highest_NQR_line_MHz": 0.146}, "H28": {"Vzz_1e21_V_per_m2": 2.79, "asymmetry": 0.02, "isotope": "2H", "quadrupole_coupling_size_MHz": 0.192, "highest_NQR_line_MHz": 0.145}, "H29": {"Vzz_1e21_V_per_m2": 2.75, "asymmetry": 0.01, "isotope": "2H", "quadrupole_coupling_size_MHz": 0.19, "highest_NQR_line_MHz": 0.143}, "H30": {"Vzz_1e21_V_per_m2": 2.7, "asymmetry": 0.03, "isotope": "2H", "quadrupole_coupling_size_MHz": 0.187, "highest_NQR_line_MHz": 0.141}, "H31": {"Vzz_1e21_V_per_m2": 2.93, "asymmetry": 0.04, "isotope": "2H", "quadrupole_coupling_size_MHz": 0.202, "highest_NQR_line_MHz": 0.154}, "H32": {"Vzz_1e21_V_per_m2": 2.87, "asymmetry": 0.06, "isotope": "2H", "quadrupole_coupling_size_MHz": 0.199, "highest_NQR_line_MHz": 0.152}, "H33": {"Vzz_1e21_V_per_m2": 2.8, "asymmetry": 0.02, "isotope": "2H", "quadrupole_coupling_size_MHz": 0.193, "highest_NQR_line_MHz": 0.146}, "H34": {"Vzz_1e21_V_per_m2": 2.86, "asymmetry": 0.06, "isotope": "2H", "quadrupole_coupling_size_MHz": 0.198, "highest_NQR_line_MHz": 0.151}, "H35": {"Vzz_1e21_V_per_m2": 2.76, "asymmetry": 0.02, "isotope": "2H", "quadrupole_coupling_size_MHz": 0.191, "highest_NQR_line_MHz": 0.144}, "H36": {"Vzz_1e21_V_per_m2": 2.8, "asymmetry": 0.03, "isotope": "2H", "quadrupole_coupling_size_MHz": 0.194, "highest_NQR_line_MHz": 0.147}, "H37": {"Vzz_1e21_V_per_m2": 2.76, "asymmetry": 0.02, "isotope": "2H", "quadrupole_coupling_size_MHz": 0.191, "highest_NQR_line_MHz": 0.144}, "O1": {"Vzz_1e21_V_per_m2": -18.9, "asymmetry": 0.99, "isotope": "17O", "quadrupole_coupling_size_MHz": 11.7, "highest_NQR_line_MHz": 3.11}, "O2": {"Vzz_1e21_V_per_m2": 15.4, "asymmetry": 0.36, "isotope": "17O", "quadrupole_coupling_size_MHz": 9.51, "highest_NQR_line_MHz": 2.79}, "O3": {"Vzz_1e21_V_per_m2": -17.6, "asymmetry": 0.14, "isotope": "17O", "quadrupole_coupling_size_MHz": 10.9, "highest_NQR_line_MHz": 3.26}, "O4": {"Vzz_1e21_V_per_m2": -14.9, "asymmetry": 0.03, "isotope": "17O", "quadrupole_coupling_size_MHz": 9.2, "highest_NQR_line_MHz": 2.76}, "O5": {"Vzz_1e21_V_per_m2": 15.7, "asymmetry": 0.51, "isotope": "17O", "quadrupole_coupling_size_MHz": 9.69, "highest_NQR_line_MHz": 2.78}, "Br": {"Vzz_1e21_V_per_m2": 73.6, "asymmetry": 0.13, "Vzz_axis": "towards a neighbouring C", "isotope": "79Br", "quadrupole_coupling_size_MHz": 549, "highest_NQR_line_MHz": 275}}}, "ground_state": {"method": "r²SCAN+rVV10", "program": "dft", "energy_above_hull_meV_per_atom": 179, "magnetic_order": "none"}, "notes_on_the_results": {"notes": ["By Löwdin's projections, Br's p orbital along the axis of Vzz holds 1.20 electrons, and the two across it 1.93 each on average. These counts move charge from anions to cations, so they compare only between sites with like neighbours, and to about 0.03 electron. In our tests such counts followed large changes of a gradient, but not always those of about 10%.", "Where the asymmetry is near 1, Vzz's sign and axis say little."]}, "run_times": {"this_property": ["r²SCAN+rVV10 single point with electric field gradients (75 atoms, 60 k-points): 64 s on 16 vCPUs (Intel Xeon).", "r²SCAN+rVV10 single point (75 atoms, 60 k-points): 68 s on 16 vCPUs (Intel Xeon).", "Together these used 35 vCPU-minutes."]}}